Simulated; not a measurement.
{"formula": "InGeSe", "space_group": "R-3m", "property": "Seebeck coefficient against doping and temperature", "of": {"carriers": "holes"}, "method": {"name": "Boltzmann equation at a constant relaxation time, on r²SCAN's bands with spin–orbit coupling and without rVV10", "program": "The DFT code and BoltzTraP2 26.3.1", "known_error": "In our tests on 18 doped crystals with gaps under 1 eV in r²SCAN, it missed 76 measured coefficients by 24 μV/K in the median, and nine in ten by under 100. Our checks add no k-points between the lines that a note describes, so a value can occasionally be off by several times what they show, above all where many bands cross near an edge, as in a supercell."}, "notes": ["The undoped values hang on the gap, and the coefficient above all on the assumption that electrons and holes have the same relaxation time. At 300 K they hold only for a perfect crystal, since a real one's defects can outnumber so few carriers.", "Each mass is that of one parabolic band with as many holes and the same conductivity or Seebeck coefficient. Those are of the holes alone, and count the undoped crystal's own among them.", "The values without an axis are for grains of all orientations side by side.", "While one sign of carrier conducts, the coefficient depends on how the relaxation time changes with energy, and not on its length. The second set of values has scattering in proportion to the density of states, which in doped crystals missed measurements by more, nearly always falling short, and sometimes had the wrong sign.", "The highest power factor is sought among the dopings of 10¹⁷ to 10²¹ per cm³ that give the coefficient the carriers' own sign, and leave the Fermi level within 0.5 eV of the gap.", "Doping only moves the Fermi level in the static crystal's bands, which is crude at 10²¹ per cm³. Phonon drag and polarons are left out, and whether the crystal can be so doped or so heated isn't calculated."], "caution": "Some of these results are doubtful; see the notes after them.", "values": {"net_doping_per_cm3": [1e+18, 1e+19, 1e+20, 1e+21], "seebeck_coefficient_microvolt_per_K": {"300 K": [375, 190, 63, null], "600 K": [438, 282, 118, null], "900 K": [58, 321, 162, 54]}, "seebeck_coefficient_with_scattering_by_density_of_states_microvolt_per_K": {"300 K": [310, 132, 28, null], "600 K": [50, 212, 65, null], "900 K": [-254, 72, 96, -12]}, "seebeck_coefficient_by_axis_microvolt_per_K": {"a": {"300 K": [398, 214, 83, null], "600 K": [362, 317, 151, null], "900 K": [-187, 319, 209, 103]}, "c": {"300 K": [372, 187, 58, null], "600 K": [453, 276, 110, null], "900 K": [239, 322, 149, 18]}}, "conductivity_over_relaxation_time_1e18_per_ohm_m_s": {"300 K": [0.14, 1.3, 9.0, null], "600 K": [0.11, 1.0, 8.3, null], "900 K": [0.26, 0.88, 7.4, 40]}, "conductivity_over_relaxation_time_by_axis_1e18_per_ohm_m_s": {"a": {"300 K": [0.024, 0.24, 2.3, null], "600 K": [0.027, 0.23, 2.3, null], "900 K": [0.16, 0.26, 2.4, 26]}, "c": {"300 K": [0.36, 3.3, 22, null], "600 K": [0.28, 2.6, 20, null], "900 K": [0.45, 2.1, 17, 69]}}, "undoped_seebeck_coefficient_microvolt_per_K": {"300 K": -317, "600 K": -168, "900 K": -119}, "undoped_seebeck_coefficient_with_scattering_by_density_of_states_microvolt_per_K": {"300 K": -683, "600 K": -347, "900 K": -235}, "undoped_seebeck_coefficient_by_axis_microvolt_per_K": {"a": {"300 K": -668, "600 K": -360, "900 K": -264}, "c": {"300 K": null, "600 K": 44, "900 K": 56}}, "undoped_conductivity_over_relaxation_time_1e18_per_ohm_m_s": {"300 K": 0.00032, "600 K": 0.046, "900 K": 0.3}, "undoped_conductivity_over_relaxation_time_by_axis_1e18_per_ohm_m_s": {"a": {"300 K": 0.00024, "600 K": 0.036, "900 K": 0.24}, "c": {"300 K": 0.00049, "600 K": 0.066, "900 K": 0.4}}, "undoped_carriers_of_each_sign_per_cm3": {"300 K": 600000000000000.0, "600 K": 1.1e+17, "900 K": 8.2e+17}, "fermi_level_below_the_valence_band_top_eV": {"300 K": [-0.05, 0.02, 0.15, null], "600 K": [-0.16, -0.04, 0.13, null], "900 K": [-0.27, -0.12, 0.1, 0.49]}, "conductivity_mass_in_electron_masses": {"300 K": [0.21, 0.22, 0.31, null], "600 K": [0.27, 0.28, 0.34, null], "900 K": [0.32, 0.33, 0.38, 0.7]}, "seebeck_mass_in_electron_masses": {"300 K": [0.4, 0.41, 0.46, null], "600 K": [0.44, 0.44, 0.47, null], "900 K": [0.47, 0.47, 0.49, 0.61]}, "highest_power_factor_over_relaxation_time_1e10_W_per_m_K2_s": {"300 K": 4.9, "600 K": 12, "900 K": 20}, "doping_at_that_power_factor_per_cm3": {"300 K": 2e+19, "600 K": 6e+19, "900 K": 1e+20}, "seebeck_coefficient_at_that_power_factor_microvolt_per_K": {"300 K": 146, "600 K": 151, "900 K": 152}, "gap_of_these_bands_eV": 0.41}, "structure": {"cell": {"a": 4.016, "c": 35.146}, "sites": [["In", "6c", 0, 0, 0.2529], ["Ge", "6c", 0, 0, 0.1784], ["Se", "6c", 0, 0, 0.3779]], "relaxed_in": "r²SCAN+rVV10", "starting_structure": "a calculated one from the Alexandria database"}, "ground_state": {"method": "r²SCAN+rVV10", "program": "dft", "energy_above_hull_meV_per_atom": 6, "magnetic_order": "none"}, "notes_on_the_results": {"notes": ["The undoped crystal's own electrons and holes change the coefficient by 10 μV/K or more up to 10¹⁸ per cm³ at 600 K and up to 10¹⁹ at 900 K, and the second set's often at heavier doping and lower temperature too. Those values hang on the gap, and on giving electrons and holes the same relaxation time. r²SCAN usually makes a gap too narrow. HSE06 gives these bands a gap of 0.71 eV.", "The bands have a gap of 0.41 eV, against a gap of 0.43 eV without spin–orbit coupling.", "Within 0.3 eV of their top, the valence bands have maxima at the zone-boundary point k = (0, 0, 1.5) (one valley). Here k is in the reciprocal axes of the conventional cell. Valleys with a barrier of under 15 meV between them count as one. Where two bands cross, the interpolation can make the crossing look like a valley.", "The sums count the calculated bands' states within 1.2 eV of the band edges, with BoltzTraP2's limit on the Fermi function's argument (fd._FD_XMAX) set to 60. For the second set, our script finds the mean squared velocity at each energy in bins of 0.005 meV, on up to eight randomly shifted k-meshes.", "BoltzTraP2 interpolated the bands from 423 k-points that symmetry leaves distinct, and misses further points near the edges by about 1 meV. The crystal's lattice planes lie up to 11.7 Å apart, so each k-point near a band edge was put on a line of 16 across the zone, at right angles to those planes. As a check, the sums were repeated with lines of half as many, and with a Fourier series that is smoother from one line to the next, each time with other random shifts. That changes the given tables of Seebeck coefficients and conductivities by 5% or less, with a coefficient's size taken as at least 86 μV/K and at most 500. Any that it changes by over 5%, or doesn't give, is null, as is an axis's coefficient wherever its conductivity is. So is any mass or power factor that rests on one, or itself changes by over 10%, or whose best doping isn't settled.", "A Seebeck coefficient is also null where the Fermi level would lie over 0.5 eV beyond the gap, which wasn't calculated.", "The remaining notes are on the crystal's structure and ground state.", "In r²SCAN+rVV10, a gap as narrow as this crystal's is often half the real one, or less."]}, "run_times": {"this_property": ["r²SCAN single point, 2 runs (6 atoms): 4 s (100 k-points) and 13 s (338 k-points) on 4 vCPUs.", "r²SCAN single point with band energies, 2 runs (6 atoms, 169 k-points): 7 s (bands at 3 k-points) and 8 s (bands at 88 k-points) on 4 vCPUs (Intel Xeon).", "r²SCAN+SOC single point with band energies, 3 runs (6 atoms, 98 k-points): from 8 s (bands at 42 k-points) to 12 s (bands at 40 k-points) on 16 vCPUs (AMD EPYC), summing to 28 s.", "r²SCAN+SOC single point with band energies, 3 runs (6 atoms, 98 k-points): from 17 s (bands at 19 k-points) to 2.2 min (bands at 165 k-points) on 4 vCPUs, summing to 4.4 min.", "BoltzTraP2, band interpolation and Boltzmann transport, 3 runs (6 atoms, 5 bands): from 17 s to 31 s (both of those: 423 irreducible k-points) on 4 vCPUs (AMD EPYC), summing to 76 s.", "BoltzTraP2, band interpolation and search for valleys (6 atoms, 5 bands, 99 irreducible k-points): 11 s on 4 vCPUs (Intel Xeon).", "Together these used 33 vCPU-minutes."]}}